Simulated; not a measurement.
{"formula": "K2Te", "space_group": "Fm-3m", "property": "relaxed structure and ground state", "method": {"name": "BEEF-vdW", "program": "VASP 6.6.1", "in_general": "The crystal is relaxed with density functional theory in VASP, a plane-wave PAW code, using BEEF-vdW, a nonlocal van der Waals functional that was trained on molecules, solids and surfaces, with spin. DFT starts from a learned potential's guess (PET-MAD or PET-OMat) where that lies near the starting structure, and from the starting structure too where the guess goes far. A few collinear magnetic orders are tried wherever a moment survives, and the relaxation keeps the starting symmetry unless such an order lowers it. All this is at 0 K, for perfectly ordered crystals, without zero-point energy, spin–orbit coupling or a Hubbard U. VASP gives the energies, forces and stresses, and our own optimiser moves the atoms and the cell, with the stress corrected for the finite cutoff.", "caveats": ["Spin–orbit coupling, which is left out, may narrow this gap. In our tests on 257 tellurides, pooled over methods from PBE and r²SCAN to hybrids and G₀W₀, it took 0.2 eV off the gap in the median, and up to 0.6."]}, "structure": {"cell": {"a": 8.306}, "sites": [["K", "8c", 0.25, 0.25, 0.25], ["Te", "4a", 0, 0, 0]], "relaxed_in": "BEEF-vdW", "starting_structure": "a measured one from the Crystallography Open Database", "before_relaxation": {"space_group": "Fm-3m", "cell": {"a": 8.152}, "sites": [["K", "8c", 0.25, 0.25, 0.25], ["Te", "4a", 0, 0, 0]]}}, "values": {"volume_Å3_per_atom": 47.75, "density_g_per_cm3": 2.39, "formation_energy_eV_per_atom": -1.064, "band_gap_eV": 2.07, "least_direct_gap_eV": 2.11, "magnetic_order": "none"}, "measured": ["Measured at an unlisted temperature: a = 8.152 Å (Zintl et al., Zeitschrift für Elektrochemie und angewandte physikalische Chemie 40, 588, 1934; COD 1011377). Cells that old were often given in kX units, and so may be 0.2% too short. The relaxed volume is 5.8% larger."], "notes_on_the_results": {"notes": ["Relaxed K₂Te: space group Fm-3m, 3 atoms in the primitive cell, 47.75 Å³ per atom, 2.39 g/cm³", "Neighbours: K has 4 Te at 3.60 Å [KTe₄ tetrahedron]. Te has 8 K at 3.60 Å [TeK₈ cube].", "Formation energy: −1.064 eV per atom, from bcc K (space group Im-3m) and trigonal Te (space group P3_121).", "Magnetism: no moments survive from a start with parallel spins.", "Band gap (BEEF-vdW): 2.07 eV, indirect, from L to Γ. The least direct gap is 2.11 eV, at Γ. Spin–orbit coupling, which is left out, may narrow this gap. In our tests on 257 tellurides, pooled over methods from PBE and r²SCAN to hybrids and G₀W₀, it took 0.2 eV off the gap in the median, and up to 0.6."]}, "run_times": {"this_calculation": ["VASP, BEEF-vdW single point (3 atoms, 4×4×4 k-mesh, spin-polarised, light settings): 19 s on 16 vCPUs (Intel Xeon).", "The learned potential PET-OMat, finite-difference Hessian to precondition DFT's relaxation, 2 runs (3 atoms): 8 to 13 s each on 4 vCPUs (AMD EPYC).", "VASP, BEEF-vdW relaxation, 2 runs (3 atoms, 3 steps): 56 s (4×4×4 k-mesh) and 2.7 min (5×5×5 k-mesh) on 16 vCPUs.", "VASP, BEEF-vdW single point with band energies (3 atoms, 4×4×4 k-mesh, bands at 45 k-points): 48 s on 16 vCPUs (AMD EPYC).", "Together these used 78 vCPU-minutes."]}}